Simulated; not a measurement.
{"formula": "CaRh2PdGa4", "space_group": "R-3m", "property": "optical response and colour of a metal", "method": {"name": "r²SCAN", "program": "dft", "known_error": "In our tests on 21 metals, its reflectance near 633 nm missed the measured one by 4 percentage points in the median, but by 19 to 28 in copper, TiN and AuAl₂, and in an earlier test by 38 in VN."}, "notes": ["The spectrum is that of independent particles, without local fields or spin–orbit coupling. The free electrons' damping isn't calculated, but taken as 0.1 eV. The transitions between bands are smeared by 0.1 eV, and their lifetimes, which would smooth peaks and dips, are left out.", "A reflectance is a flat surface's at normal incidence, and the colour is that of its mirror reflection in daylight. They and ε are means over polarisations. The film is free-standing and has that mean ε, and the sunlight is AM1.5G. The sphere is far smaller than the wavelength, and a value for a range is a mean over photon energy.", "The lowest plasmon is taken as the first energy at which ε₁ rises through zero with an ε₂ under 2, or under 5 if that zero is sharp. The strongest peak of energy loss can lie far higher. Over 8 eV ε₁ often grazes zero, so the plasmon can be many eV wide, and another zero could have counted. Its energy hasn't been tested against measurement."], "structure": {"cell": {"a": 4.213, "c": 26.784}, "sites": [["Ca", "3a", 0, 0, 0], ["Rh", "6c", 0, 0, 0.2304], ["Pd", "3b", 0, 0, 0.5], ["Ga", "6c", 0, 0, 0.1304], ["Ga", "6c", 0, 0, 0.4025]], "relaxed_in": "r²SCAN", "starting_structure": "a calculated one from the Alexandria database"}, "values": {"unscreened_plasma_energy_of_free_electrons_eV": 4.54, "least_unscreened_plasma_energy_over_polarisations_eV": 2.31, "polarisation_of_plasmon_and_onset": "across c", "lowest_plasmon_eV": 13.98, "interband_onset_eV": null, "reflectance_percent": {"450 nm": 46, "550 nm": 54, "633 nm": 62, "650 nm": 63}, "permittivity_at_633_nm": {"ε1": -7.8, "ε2": 15}, "interband_ε2": {"0.5 eV": 53, "0.75 eV": 36, "1 eV": 34, "1.25 eV": 26, "1.5 eV": 19, "2 eV": 14, "3 eV": 8.2, "5 eV": 5.6}, "plasmonic_quality_−ε1/ε2_at_633_nm": 0.54, "colour_CIELAB": {"L*": 79, "a*": 4, "b*": 10, "C*": 11}, "sunlight_absorbed_by_an_opaque_piece_percent": 39, "daylight_through_a_10_nm_film_percent": 36, "width_of_hyperbolic_range_eV": 0.0, "absorption_of_a_small_sphere_in_water_um2_per_um3": {"400 to 700 nm": 24, "700 to 1350 nm": 5.0}, "mean_interband_ε2_from_800_to_2500_nm": 33}, "ground_state": {"method": "r²SCAN", "program": "dft", "energy_above_hull_meV_per_atom": 102, "magnetic_order": "none"}, "notes_on_the_results": {"notes": ["The free electrons' plasma energy is 4.54 eV (5.3 across c and 2.3 along c). The plasmon is given for light polarised across c, where the crystal conducts best. That polarisation's ε₁ first rises through zero at 4.63 eV, but with an ε₂ of 5.5 that is too damped to count as a plasmon. The lowest zero that is sharp, or has little loss, is the plasmon at 13.98 eV.", "Up to 8 eV, the mean ε₂ of the transitions between bands has a local peak of 8.1 at 7.1 eV. For light polarised across c, the ε₂ of the transitions between bands is already over 1 at 0.3 eV, the lowest energy that is looked at, so no onset is given. A clear window, in which it stays under 1 just above the plasmon, is looked for only where the plasmon lies under 5 eV.", "At 633 nm, depending on the polarisation, it reflects 64% across c and 59% along c, a contrast of 5 points.", "The absorption of a small sphere of it in water has no strong, clear peak between 0.5 and 5 eV, but rises to 57 μm² per μm³ by 5 eV. The sphere's plasmon needs ε₁ near −3.5 and a small ε₂.", "From 2.92 eV to 4.62 eV, ε₁ is negative for one polarisation and positive for another, and that is the widest of several such stretches. But to count as hyperbolic it has to be larger in size than ε₂ in both, and no such range is 0.05 eV wide. Within that stretch it comes nearest at 3.20 eV, where ε is −2.2 + 8.7i across c and 1.8 + 5.5i along c."]}, "run_times": {"this_property": ["r²SCAN single point with independent-particle optics (8 atoms, 400 k-points, 120 bands, k·p interpolation between the k-points): 2.1 min on 4 vCPUs (Intel Xeon)."]}}